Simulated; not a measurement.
{"formula": "Y5Ru4Zn", "space_group": "P4/mmm", "property": "plasma frequency and Fermi velocity", "method": {"name": "r²SCAN", "program": "The DFT code and BoltzTraP2 26.3.1", "known_error": "In our tests on 28 metals, its plasma frequencies missed the measured ones by 13% in the median and were mostly too high, most of all in the magnets Fe and FeSn, at 1.7 and 2.6 times the measured."}, "notes": ["BoltzTraP2 interpolated the bands from 1680 irreducible k-points. The sums over the Fermi surface are at 300 K, without spin–orbit coupling. The plasma frequency is Drude's, unscreened. All electrons are taken to have one mean free path λ, which isn't calculated. Correlations that make electrons heavier are left out."], "values": {"plasma_frequency_eV": 5.42, "rms_fermi_velocity_1e5_m_per_s": 5.7, "resistivity_times_mean_free_path_1e-16_ohm_m2": 10.2, "lowest_plasma_frequency_eV": 5.1, "highest_plasma_frequency_eV": 5.58, "resistivity_times_mean_free_path_along_best_axis_1e-16_ohm_m2": 9.69, "resistivity_times_mean_free_path_along_worst_axis_1e-16_ohm_m2": 11.3}, "structure": {"cell": {"a": 3.415, "c": 17.319}, "sites": [["Y", "1a", 0, 0, 0], ["Y", "2g", 0, 0, 0.1943], ["Y", "2g", 0, 0, 0.3879], ["Ru", "2h", 0.5, 0.5, 0.0981], ["Ru", "2h", 0.5, 0.5, 0.2961], ["Zn", "1d", 0.5, 0.5, 0.5]], "relaxed_in": "r²SCAN", "starting_structure": "a calculated one from the Alexandria database"}, "ground_state": {"method": "r²SCAN", "program": "dft", "energy_above_hull_meV_per_atom": 16, "magnetic_order": "none"}, "notes_on_the_results": {"notes": ["The plasma frequency is 5.58 eV in the ab plane and 5.10 along c, with a root mean square of 5.42. On their own k-mesh, these sums have 0.70 states per eV and atom at the Fermi level.", "The resistivity times λ is 9.69 × 10⁻¹⁶ Ω m² in the ab plane and 11.3 along c, with a harmonic mean of 10.2."]}, "run_times": {"this_property": ["r²SCAN single point with band energies (10 atoms, 256 k-points, bands at 56 k-points): 18 s on 4 vCPUs (AMD EPYC).", "r²SCAN single point with band energies, 9 runs (10 atoms, 256 k-points): from 9 s (bands at 126 k-points) to 23 s (bands at 840 k-points) on 16 vCPUs (AMD EPYC), summing to 2.4 min.", "BoltzTraP2, band interpolation and Boltzmann transport, 5 runs (10 atoms, 9 bands): from 7 s (56 irreducible k-points) to 22 s (1,680 irreducible k-points) on 4 vCPUs (AMD EPYC), summing to 53 s.", "Together these used 43 vCPU-minutes."]}}